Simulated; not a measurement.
{"formula": "Cu2ZnGeS4", "space_group": "I-4", "property": "the band gap in LAK, TASK, mTASK or HLE17, semilocal stand-ins for a hybrid", "method": {"name": "a meta-GGA made for gaps, starting from the crystal as relaxed in r²SCAN", "program": "VASP 6.6.1", "settings": {"functional": "TASK"}, "run_in": "TASK", "in_general": "Each meta-GGA is self-consistent on the ground state's structure and magnetic order, without spin–orbit coupling. Against measured gaps, our mean signed errors for s–p semiconductors and for insulators over 4.5 eV were: TASK +0.1 and −0.5 eV, mTASK +0.4 and +0.5, LAK −0.2 and −2.4, HLE17 −0.3 and −1.7, and r²SCAN −0.6 and −2.5. All were low for oxides with empty d shells, and TASK averaged −0.7 in oxides and fluorides. VASP gives the levels, and our own scripts find the band edges. Any check in GPAW calls Libxc through a wrapper of our own for LAK and HLE17, and makes some of its PAW files afresh."}, "values": {"band_gap_in_TASK_in_eV": 1.42, "excess_of_the_least_direct_gap_over_the_band_gap_in_TASK_in_eV": 0.07}, "structure": {"cell": {"a": 5.308, "c": 10.526}, "sites": [["Cu", "2a", 0, 0, 0], ["Cu", "2c", 0, 0.5, 0.25], ["Zn", "2b", 0, 0, 0.5], ["Ge", "2d", 0, 0.5, 0.75], ["S", "8g", 0.2423, 0.2501, 0.8729]], "relaxed_in": "r²SCAN", "starting_structure": "a calculated one from the Materials Cloud three-dimensional crystals database, as copied in the data set Massive Atomic Diversity"}, "notes_on_the_results": {"notes": ["Band gap in TASK, by VASP, on the structure that r²SCAN gave: 1.42 eV, indirect, from Γ to the zone-boundary point k = (0.5, 0.5, 0). The least direct gap is 1.48 eV, at Γ. Here k is in the reciprocal axes of the conventional cell.", "Band gap in r²SCAN itself, by our DFT code in the ground state: 1.02 eV, direct, at Γ."]}, "run_times": {"this_calculation": ["VASP, TASK ground state and band-edge search (8 atoms, 75 k-points): 3.1 min on 16 vCPUs (AMD EPYC)."]}}